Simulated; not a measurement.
{"film": "amorphous Ga–Zn oxide (Ga:Zn = 1:2)", "defect": "an oxygen vacancy", "method": "Plane-wave PAW DFT in VASP 6.6.1, with the potentials In_d, Ga_d_GW, Zn, O and H, at 450 eV, in a periodic amorphous cell of about 72 metal atoms, made self-consistent at the one k-point (¼, ¼, ¼). Each run begins with a rough one in PBEsol, which in a charged cell gives a BRMIX warning, as it starts from neutral atoms. Every run is a single point at a structure that r²SCAN relaxed in our DFT code, in a cell that a learned potential had quenched. A defect's structure is a minimum from a search about one site. It needn't be the lowest there, nor its charge the stable one. The cell has one defect for about 100 O, and a uniform background cancels any charge. Its O are matched to the perfect film's by the least movement, which also names any vacant site, and a distance from the defect is from the nearest of that site and its H. r²SCAN and LAK are meta-GGAs, and HSE06 is a screened hybrid. A quadrupole coupling, as NMR sees it, is C_Q = eQV_zz/h, where V_zz is the largest principal value in size of the electric field gradient at the nucleus, with the atoms at rest and no spin. η is that tensor's asymmetry, from 0 to 1, and near 1 the sign of C_Q means little. Q is 2.85783 for ²H, −25.58 for ¹⁷O, 772 for ¹¹⁵In, 107 for ⁷¹Ga and 122 for ⁶⁷Zn, in mb (Pyykkö, Mol. Phys. 116, 1328, 2018), the last good to 8%. The cores are frozen, so their polarisation is left out. The atoms described are any H, any hydroxyl's O, the nearest metal to any H on metal and, where electrons are trapped, the nearby metal or pair of metals whose spheres gain most s electrons in r²SCAN. Beside an H, those must also match the metals that hold the electrons in our DFT code. If that leaves no O or no metal, the most changed one is added, which is that within 4 Å whose 1s level the defect moves most, up or down. In, Ga and Zn count as bonded to O within 2.65, 2.35 and 2.5 Å, and to H within 2.45, 2.2 and 2.25, and H to O within 1.3.", "film's_making": "The film is modelled by 7 cubic, periodic and stoichiometric cells of 156 atoms, with no surface and no hydrogen of their own. A learned potential cooled each from a melt, at 30 K/ps from 1,900 to 700 K, at no pressure. Most compositions were cooled more slowly, but those like this one then tend to crystallise. 1 more of this film's cells was dropped for beginning to crystallise. r²SCAN relaxed the cells to zero pressure, though a cube keeps a shear stress of about 1 GPa, and aged them: it put a vacancy (neutral, and +2) or a proton at each O, or a hydride beside each metal atom, relaxed, undid that and relaxed again, and kept any form that was over 0.04 eV lower with no O–O or metal–metal bond. A wider search can still find lower ones. A sputtered or ALD film isn't made so, and its structure may differ.", "known_errors": "Against PySCF's r²SCAN with all electrons in 11 small molecules, the gradients at In, Ga and Zn were on average 10 to 12% too small with the usual potentials, and 2 to 4% with semicore ones, which free the next s and p shells. With either they were about 4% too small at O, and 3% too large at H. In four cells of amorphous InGaZnO₄, semicore potentials raised In's by 10%, Ga's by 9% and Zn's by 4%. No value here is corrected for that. In five defects' cells with the usual potentials, a cutoff of 600 eV or four k-points moved an element's in r²SCAN by under 1% on average. No larger cell was tried, and no second code has repeated a film.", "lab_check": "Against seven measured couplings of Zn, Ga and O in crystalline oxides and hydroxides, r²SCAN's median miss was 20%, which misses our bar of 15%, LAK's 20% and HSE06's 18%. r²SCAN's were 20 to 26% too small at three Ga, 43% at the one Zn, and up to 17% too large at three O. With semicore potentials, which we tried afterwards, its median miss was 18%. We found none at In or H, or in a film.", "series": "Quadrupole couplings: oxygen vacancies in amorphous Ga–Zn oxide (Ga:Zn = 1:2)", "cell": {"name": "cell 3, site 96", "atoms_with_no_defect": "Ga24 Zn48 O84", "side_Å": 12.61, "film's_density_g/cm³": 5.14}, "charge": "+2", "metals_about_the_vacant_site_in_the_perfect_film": "GaZn3", "atoms_within_4_Å_of_the_defect_or_described_below,_by_their_numbers_in_this_cell,_xyz_in_Å": "the vacant site: 0.00 0.00 0.00; Zn 37: -0.25 -1.55 1.43; Zn 35: -2.26 0.11 -0.29; Zn 56: -0.16 2.38 0.81; O 122: -1.79 1.98 0.08; O 97: -2.18 -1.60 0.75; O 78: -1.87 -0.23 -2.14; O 89: 1.09 -0.38 -2.67; O 115: 0.16 -0.61 2.92; Ga 8: -0.53 -1.25 -2.81; O 126: 0.01 -3.13 0.52; O 81: 1.66 2.72 0.32; Zn 27: 2.60 -1.02 -1.75; O 136: 0.16 -2.92 -2.29; Zn 46: 3.33 1.71 0.36; O 105: 0.33 2.65 2.68; O 132: 3.54 0.66 -1.29; Zn 55: -1.94 -3.32 -0.46; Zn 33: 1.39 -3.54 -0.75; Zn 60: 0.84 0.93 3.71", "about_this_form": ["The film doesn't go back once this defect is undone, so its changes include a lasting rearrangement."], "nuclei": [{"nucleus": "¹⁷O of atom 97", "is": "the most changed O within 4 Å", "neighbours_(and_how_many_O_each_metal_has)": "Ga at 1.89 Å (4 O), Zn at 2.00 Å (4 O), Zn at 2.04 Å (3 O), Zn at 2.11 Å (5 O)", "from_the_defect_Å": 2.8, "in_the_perfect_film": "Ga at 1.85 Å (4 O), Zn at 2.07 Å (5 O), Zn at 2.09 Å (4 O), Zn at 2.31 Å (5 O)", "moved_from_there_Å": 0.24, "in_the_perfect_film_in_r²SCAN": {"C_Q_MHz": -3.62, "η": 0.58}, "C_Q_MHz": {"r²SCAN": -4.29, "LAK": -4.09, "HSE06": -4.44}, "η": {"r²SCAN": 0.46, "LAK": 0.49, "HSE06": 0.42}}, {"nucleus": "⁶⁷Zn of atom 37", "is": "the most changed metal within 4 Å", "neighbours": "O at 1.81, 1.84 and 2.04 Å; nearest metal Zn at 2.79 Å", "from_the_defect_Å": 2.12, "in_the_perfect_film": "O at 1.87, 1.92, 1.95 and 2.09 Å; nearest metal Zn at 2.95 Å", "moved_from_there_Å": 0.26, "in_the_perfect_film_in_r²SCAN": {"C_Q_MHz": 23.7, "η": 0.74}, "C_Q_MHz": {"r²SCAN": 49.6, "LAK": 49.9, "HSE06": 50.9}, "η": {"r²SCAN": 0.84, "LAK": 0.82, "HSE06": 0.92}}], "other_atoms_within_4_Å": {"columns": "the atom (and its neighbours), its distance from the defect in Å, C_Q in MHz in the perfect film in r²SCAN, the same here in r²SCAN, LAK and HSE06, and η here in r²SCAN", "rows": ["Zn 35 (4 O, was 5 O) 2.28 -20.8 18.2 18.6 18.4 0.12", "Zn 56 (3 O, was 4 O) 2.52 -19.6 49.2 49.9 50.1 0.66", "O 122 (Zn4) 2.67 2.48 3.73 3.49 3.83 0.10", "O 78 (GaZn2) 2.86 4.41 5.91 5.47 6.12 0.11", "O 89 (GaZn2, was GaZn3) 2.91 3.33 4.26 4.00 4.35 0.86", "O 115 (Zn3) 2.99 4.87 6.02 5.57 6.19 0.43", "Ga 8 (4 O) 3.12 -21.8 36.7 36.9 37.7 0.49", "O 126 (Zn4) 3.17 -1.30 1.23 1.11 1.27 0.84", "O 81 (GaZn3) 3.20 -2.66 2.61 2.33 2.75 0.82", "Zn 27 (4 O, was 5 O) 3.29 19.6 33.6 34.3 34.4 0.53", "O 136 (Ga2Zn2, was GaZn3) 3.72 -3.86 -3.31 -3.23 -3.39 0.29", "Zn 46 (4 O) 3.76 12.9 -11.5 -11.6 -11.9 0.87", "O 105 (GaZn3) 3.79 -2.52 -2.45 -2.30 -2.57 0.49", "O 132 (GaZn3) 3.82 -2.64 1.47 1.40 1.48 0.46", "Zn 55 (5 O) 3.87 28.0 -23.4 -23.9 -24.1 0.94", "Zn 33 (4 O) 3.87 20.1 23.3 23.6 23.8 0.30", "Zn 60 (4 O) 3.92 37.8 -34.7 -34.8 -36.3 0.93"]}, "run_times": ["r²SCAN ground state, with core levels and field gradients, in VASP, 2 runs (155 to 156 atoms): 346 to 485 s each on 16 vCPUs (AMD EPYC, Intel Xeon).", "LAK ground state, with core levels and field gradients, in VASP (155 atoms): 523 s on 16 vCPUs (Intel Xeon).", "HSE06 ground state, with core levels and field gradients, in VASP (155 atoms): 2,659 s on 16 vCPUs (AMD EPYC)."]}